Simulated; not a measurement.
{"step": "SiH3OC(CH3)(CHC(CH3)(O))* → acac* + SiH3*", "abbreviations": {"acac": "acetylacetonate, C5H7O2"}, "face": "Rh(211)", "about": "Part of a network of reactions for the thermal atomic layer deposition of Rh on itself. The slab was cut from the crystal at rev-vdW-DF2's lattice (a = 3.811 Å), and is 8.4 Å thick, with its lowest 50% of atoms held. It has (111) terraces three atoms wide, between (100) steps. In rev-vdW-DF2's tests of this slab with Cl, CO and an adatom, a finer k-mesh than the energies' moved an energy of adsorption by up to 0.02 eV (1.3%), a wider cell (where the site was the same) by 0.006 eV (0.4%), and more held layers by 0.03 eV (1.7%), where the percentages are of those energies' mean size. The clean slab has no moment in rev-vdW-DF2, but r²SCAN+rVV10 has a magnetic state that is 2 meV an atom lower, which isn't used.", "method": "Plane-wave PAW DFT in our DFT code. rev-vdW-DF2 made the structures and vibrations, from starts that learned potentials proposed, and r²SCAN+rVV10, optB88-vdW and RPBE are single points on those structures. optB88-vdW is close kin to rev-vdW-DF2, so their agreement shows little, and RPBE has no dispersion, so it binds large fragments too weakly. A star marks what is adsorbed. Each fragment is alone in its cell on a clean face, where a film that grows is crowded and rough. Energies are electronic, with no zero-point energy unless they say so. The slab is Rh72, with its lowest 36 atoms held, in a cell of 1.07 nm² by 25 Å, with a dipole correction. Its k-mesh is 2×2 shifted for structures and 3×3 for energies, which are extrapolated from a Gaussian smearing of 0.2 eV. Each energy had a search for lower electronic states. rev-vdW-DF2's also tested for a magnet, and the other methods have spin only where it found one. Wavenumbers are with the slab held still, so by the reduced mass the stretch of a bond to one of its atoms is too low, by up to about half where that atom is much the lighter. Reactants and products are each at their lowest found, and apart, from runs that aren't among those timed here. For a metal complex that any cycle doses, a whole silane, H2, O2, O3 and N2O, that is only among the forms in which it lands from the gas. Free molecules and solids were relaxed in rev-vdW-DF2 too, in cells and meshes of their own, and each method has one cutoff for them and the slab. Atoms count as bonded within 1.22 times the sum of their covalent radii plus 0.1 Å, and hollows of different stacking aren't told apart.", "search": "The learned potential PET-MAD began 36 scans and 80 guesses with the bonds half made, and refined the lowest, which it also tried at 24 other places. Another learned potential climbed from 32 copies of the lowest tops. DFT tried 1 of the lowest paths, and a lower one may exist. Moves between sites and conformers are taken to be faster than the step. One calculator jumped between all these structures, which is the likely cause of any warning on its trajectory's energy.", "known_errors": ["Against 15 barriers of small molecules on Ru, Rh, Ir and NiAl, derived from measurements (three are those of functionals that match molecular beams, one of them RPBE), the mean absolute error was 0.41 eV (46% of the mean size) in rev-vdW-DF2, 0.50 (55%) in r²SCAN+rVV10, 0.35 (39%) in optB88-vdW and 0.16 (18%) in RPBE. On average rev-vdW-DF2 put the 7 from the gas 0.56 eV (77%) too low, the 5 splittings on the surface 0.29 eV (31%) too low and the 3 recombinations 0.28 eV (22%) too high. In rev-vdW-DF2, 29 differences between them of over 0.2 eV (0.87 on average) were 58% off, and 86% had the right sign. So rev-vdW-DF2 missed our pass mark (0.2 eV and 25%, with differences under 50% off and 85% right in sign). RPBE met it. Trends between faces are barely tested. No measured case had a halogen, a precursor or a large ligand, or was on Mo or a silicide.", "A random 162 steps were searched again on PET-MAD alone, about three times as hard and from another seed. In rev-vdW-DF2 its top was over 0.1 eV lower (about 14% of a typical barrier) in 24, and that much higher in 11. Only 10 of the lower ones were converged saddles that lead to the products, and those were at most 0.5 eV lower.", "As a test of the program alone, VASP made r²SCAN+rVV10 single points on the same structures for 1099 steps of smaller fragments without spin. Its barriers differed from our DFT code's by a mean 0.004 eV (0.6% of their mean size), and by at most 0.03."], "outcome": "On the lowest proposed path DFT couldn't converge this step's saddle, so the barrier is only an estimate, which may be too high or too low. The top is no stationary point: DFT relaxed it with its reacting coordinates held where PET-MAD's path was highest, and with springs on any other bond within the adsorbate that was about to part. Its distances from the slab were held too, as a first relaxation slid away from that point or was otherwise unsound. ", "reaction_energy_eV": {"rev-vdW-DF2": -1.65, "r²SCAN+rVV10": -1.94, "optB88-vdW": -1.44, "RPBE": -1.61, "range": "0.50 eV, 30% of their mean size (0.50 eV without RPBE)", "signs": "agree"}, "in_rev-vdW-DF2": {"apart": {"SiH3OC(CH3)(CHC(CH3)(O))*": "C to 1 Rh (×3); O to 1 Rh (×2)", "acac*": "O to 1 Rh (×2); C to 1 Rh (×2)", "SiH3*": "Si to 3 Rh; H to 1 Rh (×2)"}, "at_the_top": {"bonds_to_the_slab_Å": {"O6–Rh(s)": [2.13], "C7–Rh(s)": [2.17], "C9–Rh(s)": [2.08], "O14–Rh(s)": [2.25], "Si15–Rh(s)": [2.98]}, "own_bonds_Å": {"C1–C5": 1.51, "C5–O6": 1.28, "C5–C7": 1.45, "C7–C9": 1.45, "C9–C10": 1.5, "C9–O14": 1.43, "O14–Si15": 1.69, "Si15–H16": 1.5, "Si15–H17": 1.49, "Si15–H18": 1.49}, "bader_charge_e": -0.28, "bader_charges_e": {"C1": -0.0, "C5": 0.79, "O6": -1.1, "C7": -0.11, "C9": 0.37, "C10": 0.04, "O14": -1.31, "Si15": 2.77}, "work_function_eV": {"clean": 5.15, "with_it": 4.29}, "d_band_centre_of_the_bonded_atoms_when_clean_eV": -1.59, "largest_move_of_a_slab_atom_Å": 0.08, "wavenumbers_cm-1": "10i 30 46 83 90 101 122 162 179 198 218 230 256 309 349 361 439 496 542 561 640 653 690 814 841 860 884 909 922 961 980 985 1013 1072 1173 1280 1335 1348 1352 1400 1411 1418 1421 1442 2120 2133 2177 2913 2925 2983 2995 3033 3040 3055"}}, "notes": ["SiH3OC(CH3)(CHC(CH3)(O))* is taken as it lands from the gas, with no full bond from its Si to the slab. A form with one may be much lower, and may be the one in which it lands on another face.", "Past the top further bonds part, to give acac* + SiH* + 2 H*, so the path doesn't end at the equation's products, and any backward rate follows only from detailed balance."], "doubts": ["Some of these results are doubtful; see the notes after them."], "notes_on_the_results": {"doubts": ["On PET-MAD the molecule broke as it landed in 105 of 112 tries, so it probably also has a faster way to split than this one."]}, "run_times": ["a search for a fragment's poses with the learned potential PET-MAD (90 atoms): 1,329 s on 16 vCPUs (AMD EPYC).", "a search for a step's saddles with the learned potential PET-MAD (90 atoms): 2,548 s on 16 vCPUs (AMD EPYC).", "rev-vdW-DF2 search for a saddle and its ends in our DFT code, with the learned potential PET-MAD choosing the steps (90 atoms): 3,637 s on 16 vCPUs (AMD EPYC).", "rev-vdW-DF2 relaxation of a slab in our DFT code (72 atoms): 34 s on 16 vCPUs (AMD EPYC).", "rev-vdW-DF2 single point on a slab in our DFT code, with a search for lower electronic states, 3 runs (72 to 90 atoms): 25 to 466 s each on 16 vCPUs (AMD EPYC).", "r²SCAN+rVV10 single point on a slab in our DFT code, with a search for lower electronic states, 2 runs (72 to 90 atoms): 122 to 178 s each on 16 vCPUs (AMD EPYC).", "optB88-vdW single point on a slab in our DFT code, with a search for lower electronic states, 2 runs (72 to 90 atoms): 38 to 57 s each on 16 vCPUs (AMD EPYC).", "RPBE single point on a slab in our DFT code, with a search for lower electronic states, 2 runs (72 to 90 atoms): 29 to 47 s each on 16 vCPUs (AMD EPYC).", "searches for saddles and their ends with a learned potential, and not DFT (90 atoms): 38 s on one shared H100.", "rev-vdW-DF2 relaxation of a held top in our DFT code, with the learned potential PET-MAD choosing the steps (90 atoms): 90 s on 16 vCPUs (AMD EPYC).", "rev-vdW-DF2 force constants of an adsorbate by finite differences in our DFT code, 3 runs (90 atoms): 658 to 997 s each on 16 vCPUs (AMD EPYC, Intel Xeon)."]}